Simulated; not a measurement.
{"formula": "LaZn4", "space_group": "Cmcm", "property": "relaxed structure and formation energy", "method": {"name": "r²SCAN", "program": "dft", "known_error": "On alloys and other crystals with few anions or none in our tests, it missed measured formation enthalpies by 0.05 eV per atom and volumes by 1.5% on average."}, "notes": ["A learned potential took the relaxation's first steps, and DFT finished it. No distortion of lower symmetry was looked for, except any that an order of spins or orbitals brings, so the crystal may be unstable against one.", "The hull is built from a list of measured and predicted phases of these elements, in the same method. Most of those were relaxed by a learned potential and then loosely by DFT, which in a few left the potential's cell as it was.", "The states at the Fermi level are averaged over about 0.1 eV.", "A label such as Zn1 counts that element's sites, in the structure's order.", "The formation energy is relative to double hcp La and hcp Zn.", "Our list of phases has no other structure of this formula, so none was compared."], "values": {"formation_energy_eV_per_atom": -0.372, "energy_above_hull_meV_per_atom": 0, "cohesive_energy_eV_per_atom": 2.34, "band_gap_eV": 0.0, "states_at_fermi_level_per_eV_per_atom": 0.52, "unenhanced_sommerfeld_coefficient_mJ_per_K2_per_mol_of_atoms": 1.22, "density_g_per_cm3": 6.87, "volume_Å3_per_atom": 19.35, "magnetic_order": "none", "dimensions_of_bonding": 3, "is_polar": false, "nearest_neighbours_Å": {"Zn–Zn": 2.49, "La–Zn": 3.25}, "neighbours": {"La": "17 Zn at 3.25 to 3.53 Å", "Zn1": "5 Zn (1 at 2.49 and 4 at 2.53 Å) and 4 La (2 at 3.25 and 2 at 3.26 Å)", "Zn2": "5 Zn (1 at 2.49 and 4 at 2.58 Å) and 5 La (2 at 3.28, 1 at 3.48 and 2 at 3.53 Å)", "Zn3": "7 Zn at 2.53 to 3.02 Å and 4 La (2 at 3.33 and 2 at 3.41 Å)"}, "lowest_mixture_of_other_formulas": [{"formula": "LaZn5", "space_group": "P6/mmm", "share_of_atoms": 0.8, "formation_energy_eV_per_atom": -0.347, "structure_is_from": "the Materials Project"}, {"formula": "LaZn2", "space_group": "Imma", "share_of_atoms": 0.2, "formation_energy_eV_per_atom": -0.4, "structure_is_from": "the Materials Project"}], "energy_above_that_mixture_meV_per_atom": -15}, "measured": ["Measured at 296 K: a = 6.340 Å, b = 10.312 Å and c = 6.122 Å (Oshchapovsky et al., Acta Crystallographica C, 2012; COD 2018489). The relaxed volume is 3.3% smaller. In the measured cell, the relaxed fractional coordinates put every atom within 0.03 Å of its measured place.", "The measured enthalpy of formation is −0.336 ± 0.031 eV per atom, at 298 K, by solution calorimetry in tin, taken here to be of the form with space group Cmcm (quoted by Berche et al., The Open Thermodynamics Journal, 2009).", "A measured enthalpy of formation is usually for about 298 K, and from the elements in their standard states. It includes zero-point motion and the heat that the compound and its elements take up from 0 K, which a calculated formation energy leaves out.", "Measured: formation enthalpy -162 kJ/mol (give or take 0.031, at 298 K, by solution calorimetry in tin).", "Measured: formation enthalpy -162 kJ/mol (powder, 298 K, solution calorimetry in liquid tin).", "Measured: formation enthalpy -162 kJ/mol, or -0.3358 eV/atom (powder, 298 K, solution calorimetry in liquid tin).", "Measured: volume 20.01 Å³/atom (296 K, diffraction)."], "structure": {"cell": {"a": 6.264, "b": 10.225, "c": 6.041}, "sites": [["La", "4c", 0, 0.2322, 0.25], ["Zn", "4c", 0, 0.649, 0.25], ["Zn", "4c", 0, 0.8923, 0.25], ["Zn", "8e", 0.2844, 0, 0]], "relaxed_in": "r²SCAN", "before_relaxation": {"source": "a measured one from the Crystallography Open Database", "space_group": "Cmcm", "cell": {"a": 6.34, "b": 10.312, "c": 6.122}, "sites": [["La", "4c", 0, 0.2347, 0.25], ["Zn", "4c", 0, 0.6488, 0.25], ["Zn", "4c", 0, 0.8909, 0.25], ["Zn", "8e", 0.2814, 0, 0]]}}, "notes_on_the_results": {"notes": ["The relaxed crystal is itself among the listed phases, one from the Materials Project, and the Materials Project or the COD lists a sample in its space group.", "No lower state came from starting with parallel or opposed spins."]}, "run_times": {"relaxation_and_ground_state": ["r²SCAN single point, 11 runs: from 7 s (10 atoms, 216 k-points, light settings) to 2.9 min (20 atoms, 90 k-points, spin-polarised, light settings) on 4 vCPUs, summing to 9.8 min.", "r²SCAN single point, 2 runs (20 atoms, spin-polarised, light settings): 41 s (96 k-points) and 83 s (108 k-points) on 16 vCPUs.", "r²SCAN relaxation (10 atoms, 192 k-points, 14 steps): 5.1 min on 4 vCPUs (Intel Xeon Platinum 8488C).", "r²SCAN single point with band energies (10 atoms, 240 k-points, bands at 211 k-points): 21 s on 4 vCPUs (AMD EPYC 9R05).", "Together these used 94 vCPU-minutes."]}}